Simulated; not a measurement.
{"material": "amorphous SiO₂/largely crystalline HfO₂ with an oxide layer of 75% Ag and 25% Be", "family": "dipole layers between amorphous silica and largely crystalline hafnia", "design": {"dopant": "Be", "codopant": "Ag", "share": 75}, "added_cations_1e14_per_cm2": {"Ag": 5.44, "Be": 1.81}, "method": "Learned potentials made this structure. NEP89 quenched the two films, and PET-MAD relaxed them, and then, with every mass set to 25 u, melted the middle of the stack at 5000 K, held it at 3200 K for 4.5 ps, cooled it to 1400 K in 9 ps and then to 100 K, and relaxed it. r²SCAN at 500 eV (PAW, Γ point, dipole correction) then relaxed it for up to 12 steps, towards 0.12 eV/Å. Atoms tagged 0 stayed where the potentials put them, and those tagged 2 moved as one body. The undoped stacks' and crystalline oxides' values were calculated beforehand in the DFT code, with the same PAW files. A threshold shift is the vacuum step of a blank, which is the same stack with a layer of HfO₂, less this stack's.", "check_against_measurements": "This method missed its check: for six elements, differences between mean shifts were 0.32 V off, where 0.25 was allowed and predicting no change gives 0.44. That supports a large change's direction, and not its size. The other quantities are unchecked. No measured shift was compared for Ag. No measured shift was compared for Be.", "limits": "There is no silicon channel, gate metal or fixed charge, and the layer was put at the interface by hand. The potentials have no explicit long-range electrostatics. PET-MAD's energies favour large dipoles more than r²SCAN's do, so it probably exaggerates differences between layers. The slab's free faces can set its gap. The melt's height is fixed by an assumed volume for each oxide, which the added thickness mostly repeats.", "note": "This is one small glass. Its step scatters from glass to glass by 0.6 to 1.2 V, depending on the layer, so only the mean of many is a prediction. A state's shares are as the DFT code divides it among the atoms, and another division would give other shares.", "zero_of_the_shifts": "The blank only adds HfO₂ to HfO₂, which should shift nothing, yet its vacuum step lies 0.26 ± 0.05 V from that of the stack with no layer, for an unknown cause. So the zero of these shifts is unsure by about that much, and those from the blank were mostly more negative than the measured ones.", "threshold_shift_of_all_cells_V": {"mean": -0.872, "standard_error": 0.078, "cells": 122, "mean_from_the_stack_with_no_layer": -0.612}, "r2SCAN": {"vacuum_step_hafnia_less_silica_eV": 0.204, "slab_gap_eV": 1.748, "highest_filled_state_shares": {"O": 0.64, "Si": 0.0, "Hf": 0.03, "Ag": 0.32, "Be": 0.0}, "lowest_empty_state_shares": {"O": 0.41, "Si": 0.05, "Hf": 0.01, "Ag": 0.52, "Be": 0.01}, "threshold_shift_V": -2.066, "largest_force_left_eV_per_angstrom": 0.101, "dopants": {"Ag": {"effective_coordination_number": 3.56, "oxygen_bond_angstrom": 2.351, "share_of_its_oxygens_on_Si": 0.75, "share_of_its_oxygens_on_Hf": 0.55}, "Be": {"effective_coordination_number": 2.95, "oxygen_bond_angstrom": 1.52, "share_of_its_oxygens_on_Si": 0.5, "share_of_its_oxygens_on_Hf": 0.67}}, "Si_O_Si_bridges": 41, "oxygens_on_one_Si": 14, "O_O_bonds": 0}, "structure_from_the_learned_potentials": {"cell_angstrom": [10.5, 10.5, 28.0], "elements": "O O O O Si O Si O O O O O Si O O Si Si Si O Si Si O O O Si O Si O O Si O O O Si O O O O O Si Si O O Si O O O O O Si Si O O O O O O Si Si O Si O O O Si Si O O Si O O Si O Hf Hf O O O O O O O O O O O O Hf O O Hf Hf O O O Hf Hf O O Hf O Hf Hf O Hf Hf Hf Hf O O Hf O Hf O O O O O O O O O O Hf O O O O Hf Hf Hf Hf O O O O Hf O Hf O O Hf O O O Ag Ag O Be Be O Ag Ag O O Ag Ag", "tags": "0100111100100001010001101111000100100000111011001000101111110001101011012121122222111221122212221112111211211122221211112111212221121222222121111111111111111", "positions_angstrom": [[7.958, 3.794, 7.706], [6.18, 8.48, 10.062], [5.118, 6.359, 5.406], [9.864, 5.05, 6.156], [2.909, 9.627, 9.653], [0.739, 2.794, 9.786], [3.134, 4.507, 11.182], [7.053, 8.064, 12.48], [9.252, 0.925, 7.858], [0.346, 1.408, 5.725], [4.58, 3.903, 11.67], [6.62, 9.999, 7.72], [1.799, 3.466, 8.669], [5.679, 4.941, 7.495], [5.818, 0.955, 5.547], [1.271, 8.809, 15.758], [1.825, 1.175, 6.402], [6.853, 7.374, 11.037], [1.164, 7.209, 6.613], [4.845, 2.131, 6.098], [5.746, 4.946, 5.862], [6.007, 6.0, 11.183], [6.389, 3.699, 9.81], [1.703, 10.051, 6.408], [0.866, 1.298, 10.532], [4.04, 7.909, 13.243], [7.364, 3.654, 14.067], [7.091, 3.836, 12.41], [5.318, 7.782, 7.736], [0.31, 5.913, 7.187], [3.46, 8.271, 6.061], [2.026, 3.85, 12.104], [8.858, 8.914, 8.887], [5.643, 9.071, 8.669], [3.342, 8.653, 10.823], [2.117, 8.838, 8.487], [7.311, 4.863, 5.398], [4.976, 3.59, 5.346], [1.847, 2.175, 7.69], [2.095, 8.552, 6.888], [9.392, 7.511, 9.451], [10.233, 6.144, 12.734], [7.698, 0.593, 10.098], [9.296, 1.217, 6.228], [7.435, 2.051, 14.368], [3.033, 3.988, 9.594], [4.357, 10.012, 8.987], [9.771, 6.56, 8.213], [8.207, 6.828, 10.324], [6.4, 3.652, 8.179], [5.002, 7.804, 6.136], [8.697, 2.614, 5.652], [0.136, 7.59, 10.476], [8.28, 0.032, 5.679], [10.264, 0.233, 10.089], [9.536, 8.691, 12.66], [3.103, 6.119, 11.356], [8.909, 0.05, 9.208], [8.166, 8.542, 13.595], [0.789, 7.48, 15.023], [6.719, 10.214, 6.083], [3.318, 1.574, 5.824], [5.481, 2.404, 7.608], [0.74, 1.586, 12.103], [0.106, 7.593, 12.112], [8.514, 4.124, 6.21], [2.287, 0.548, 10.136], [6.064, 8.851, 5.458], [6.074, 4.393, 11.284], [1.583, 8.026, 12.524], [1.253, 4.799, 7.92], [3.059, 7.616, 12.03], [6.241, 2.291, 20.83], [9.236, 2.253, 18.268], [7.706, 2.289, 22.223], [7.882, 9.958, 14.286], [9.818, 4.063, 18.965], [0.988, 5.792, 20.833], [0.988, 9.296, 20.83], [0.991, 2.295, 20.84], [8.964, 9.305, 20.632], [3.752, 7.545, 22.589], [0.009, 2.196, 16.776], [2.403, 7.499, 18.461], [8.434, 7.384, 14.684], [6.558, 4.037, 22.652], [3.715, 9.306, 20.634], [1.668, 1.488, 16.06], [4.911, 7.497, 18.999], [3.75, 4.043, 22.6], [5.128, 7.54, 21.124], [7.711, 5.788, 22.222], [5.258, 9.22, 17.095], [1.313, 7.544, 22.642], [8.966, 2.292, 20.641], [5.122, 0.542, 21.122], [3.74, 2.271, 18.436], [2.927, 2.947, 16.682], [4.693, 5.692, 17.033], [10.372, 0.544, 21.125], [4.759, 0.53, 19.08], [6.107, 7.278, 17.318], [9.177, 9.375, 18.368], [6.564, 7.539, 22.648], [3.455, 5.739, 18.614], [3.748, 9.404, 18.364], [7.711, 9.293, 22.219], [6.721, 0.874, 15.893], [5.938, 7.491, 15.375], [2.489, 4.061, 18.873], [2.46, 5.792, 22.219], [6.238, 9.291, 20.834], [2.459, 2.293, 22.227], [8.998, 4.043, 22.596], [2.873, 8.746, 16.137], [1.306, 0.542, 22.651], [10.056, 5.771, 16.796], [0.41, 8.889, 17.205], [5.064, 3.904, 18.911], [7.892, 7.819, 18.165], [8.998, 0.541, 22.597], [10.25, 7.491, 19.05], [8.101, 0.128, 17.271], [8.992, 5.892, 18.464], [6.555, 0.542, 22.648], [2.6, 0.541, 17.727], [3.748, 0.544, 22.596], [1.31, 4.045, 22.654], [10.376, 7.544, 21.12], [6.009, 3.97, 17.033], [4.576, 8.786, 14.976], [10.374, 4.041, 21.128], [5.282, 0.086, 14.766], [8.965, 5.794, 20.636], [9.002, 7.546, 22.589], [3.718, 5.789, 20.636], [2.459, 9.296, 22.217], [3.715, 2.296, 20.642], [5.123, 4.038, 21.127], [7.687, 2.817, 17.202], [6.239, 5.787, 20.837], [9.818, 6.07, 14.805], [7.237, 5.474, 17.643], [8.748, 4.397, 14.39], [10.101, 0.547, 19.041], [1.256, 4.431, 16.988], [5.583, 1.304, 10.078], [1.067, 10.257, 15.083], [0.976, 7.822, 18.204], [1.628, 2.59, 12.889], [5.316, 2.011, 16.891], [4.015, 3.37, 14.539], [10.22, 4.326, 11.438], [6.101, 4.19, 14.953], [2.008, 2.368, 14.306], [7.456, 0.789, 12.288], [9.895, 0.578, 13.669]]}, "structure_after_r2SCAN": {"cell_angstrom": [10.5, 10.5, 28.0], "elements": "O O O O Si O Si O O O O O Si O O Si Si Si O Si Si O O O Si O Si O O Si O O O Si O O O O O Si Si O O Si O O O O O Si Si O O O O O O Si Si O Si O O O Si Si O O Si O O Si O Hf Hf O O O O O O O O O O O O Hf O O Hf Hf O O O Hf Hf O O Hf O Hf Hf O Hf Hf Hf Hf O O Hf O Hf O O O O O O O O O O Hf O O O O Hf Hf Hf Hf O O O O Hf O Hf O O Hf O O O Ag Ag O Be Be O Ag Ag O O Ag Ag", "tags": "0100111100100001010001101111000100100000111011001000101111110001101011012121122222111221122212221112111211211122221211112111212221121222222121111111111111111", "positions_angstrom": [[7.958, 3.794, 7.706], [6.191, 8.47, 10.065], [5.118, 6.359, 5.406], [9.864, 5.05, 6.156], [2.921, 9.593, 9.662], [0.74, 2.757, 9.756], [3.152, 4.402, 11.197], [7.111, 8.01, 12.499], [9.252, 0.925, 7.858], [0.346, 1.408, 5.725], [4.629, 3.852, 11.656], [6.62, 9.999, 7.72], [1.799, 3.466, 8.669], [5.679, 4.941, 7.495], [5.818, 0.955, 5.547], [1.493, 8.321, 15.581], [1.825, 1.175, 6.402], [6.873, 7.356, 11.042], [1.164, 7.209, 6.613], [4.845, 2.131, 6.098], [5.746, 4.946, 5.862], [6.042, 5.967, 11.161], [6.388, 3.668, 9.787], [1.703, 10.051, 6.408], [0.854, 1.27, 10.501], [4.155, 7.686, 13.107], [7.565, 3.33, 13.865], [7.192, 3.733, 12.273], [5.318, 7.782, 7.736], [0.31, 5.913, 7.187], [3.46, 8.271, 6.061], [2.097, 3.701, 12.14], [8.858, 8.914, 8.887], [5.643, 9.071, 8.669], [3.392, 8.562, 10.762], [2.117, 8.838, 8.487], [7.311, 4.863, 5.398], [4.976, 3.59, 5.346], [1.847, 2.175, 7.69], [2.095, 8.552, 6.888], [9.407, 7.514, 9.447], [10.371, 5.971, 12.529], [7.651, 0.567, 10.014], [9.296, 1.217, 6.228], [7.608, 1.698, 14.041], [3.048, 3.913, 9.596], [4.357, 10.012, 8.987], [9.771, 6.56, 8.213], [8.232, 6.839, 10.325], [6.4, 3.652, 8.179], [5.002, 7.804, 6.136], [8.697, 2.614, 5.652], [0.196, 7.6, 10.4], [8.28, 0.032, 5.679], [10.251, 0.209, 10.062], [9.61, 8.517, 12.629], [3.063, 6.011, 11.265], [8.902, 0.033, 9.184], [8.299, 8.284, 13.616], [1.081, 6.964, 14.842], [6.719, 10.214, 6.083], [3.318, 1.574, 5.824], [5.481, 2.404, 7.608], [0.655, 1.579, 12.06], [0.196, 7.465, 12.026], [8.514, 4.124, 6.21], [2.281, 0.5, 10.168], [6.064, 8.851, 5.458], [6.112, 4.361, 11.26], [1.65, 7.956, 12.458], [1.253, 4.799, 7.92], [3.102, 7.496, 11.951], [6.413, 1.717, 20.601], [9.396, 1.637, 17.997], [7.878, 1.714, 21.994], [8.123, 9.614, 14.479], [9.948, 3.476, 18.699], [1.16, 5.217, 20.604], [1.16, 8.722, 20.601], [1.163, 1.72, 20.61], [9.136, 8.73, 20.403], [3.924, 6.971, 22.36], [0.19, 1.632, 16.516], [2.567, 6.925, 18.228], [8.649, 7.012, 14.549], [6.73, 3.463, 22.423], [3.887, 8.731, 20.404], [1.895, 0.976, 15.838], [5.088, 6.942, 18.77], [3.922, 3.469, 22.37], [5.3, 6.965, 20.894], [7.882, 5.214, 21.992], [5.448, 8.686, 16.925], [1.485, 6.97, 22.413], [9.138, 1.718, 20.411], [5.294, -0.033, 20.893], [3.906, 1.722, 18.222], [3.114, 2.446, 16.464], [4.88, 5.158, 16.798], [10.544, -0.03, 20.896], [4.915, -0.034, 18.858], [6.29, 6.747, 17.089], [9.364, 8.826, 18.192], [6.735, 6.965, 22.419], [3.634, 5.171, 18.39], [3.912, 8.85, 18.158], [7.882, 8.719, 21.99], [7.017, 0.493, 15.75], [6.138, 7.055, 15.146], [2.645, 3.508, 18.656], [2.632, 5.217, 21.99], [6.41, 8.716, 20.604], [2.631, 1.718, 21.998], [9.17, 3.469, 22.367], [3.089, 8.304, 15.973], [1.478, -0.033, 22.422], [10.211, 5.267, 16.554], [0.596, 8.345, 16.996], [5.22, 3.394, 18.71], [8.096, 7.294, 17.861], [9.169, -0.033, 22.368], [10.426, 6.924, 18.825], [8.268, -0.273, 17.26], [9.178, 5.322, 18.252], [6.727, -0.033, 22.419], [2.778, 0.035, 17.494], [3.92, -0.03, 22.366], [1.482, 3.471, 22.425], [10.547, 6.97, 20.891], [6.175, 3.471, 16.86], [4.824, 8.437, 14.846], [10.546, 3.467, 20.899], [5.501, -0.252, 14.643], [9.137, 5.22, 20.407], [9.174, 6.971, 22.36], [3.89, 5.215, 20.407], [2.631, 8.722, 21.988], [3.887, 1.722, 20.412], [5.294, 3.464, 20.898], [7.896, 2.276, 16.797], [6.411, 5.213, 20.608], [10.034, 5.7, 14.595], [7.404, 4.926, 17.502], [9.016, 3.989, 14.088], [10.346, -0.008, 18.81], [1.408, 3.926, 16.769], [5.507, 1.311, 10.21], [1.239, 9.748, 14.889], [1.141, 7.24, 17.964], [1.761, 2.37, 12.824], [5.503, 1.527, 16.756], [4.366, 2.69, 14.36], [10.05, 3.931, 11.615], [6.337, 3.802, 14.805], [2.346, 1.769, 14.044], [7.659, 0.779, 12.108], [10.063, 0.317, 13.645]]}, "run_times": ["melt and quench of 2 cells with the learned potential PET-MAD, 64 runs (157 atoms): 2,013 to 5,368 s each on 4 vCPUs (AMD EPYC, Intel Xeon).", "r²SCAN relaxation, 124 runs (157 atoms): 107 to 749 s each on 16 vCPUs (AMD EPYC, Intel Xeon).", "HSE06 single point, 4 runs (157 atoms): 592 to 692 s each on 16 vCPUs (AMD EPYC)."]}